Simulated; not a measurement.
{"formula": "ZrCuGe", "space_group": "I4/mmm", "property": "relaxed structure and formation energy", "method": {"name": "r²SCAN", "program": "dft", "known_error": "On alloys and other crystals with few anions or none in our tests, it missed measured formation enthalpies by 0.05 eV per atom and volumes by 1.5% on average. Its competing phases and elements may have used any of our builds. Put on one zero, their energies agreed within 0.13 meV per atom in nine of ten, but about one magnetic run in fifty ended in another state."}, "notes": ["A learned potential took the relaxation's first steps, and DFT finished it. No distortion of lower symmetry was looked for, except any that an order of spins or orbitals brings, so the crystal may be unstable against one.", "The hull is built from a list of measured and predicted phases of these elements, in the same method. Most of those were relaxed by a learned potential and then loosely by DFT, which in a few left the potential's cell as it was.", "In our tests the cohesive energies of 22 transition metals missed by 0.4 eV per atom on average, and a compound carries its elements' errors in proportion.", "The states at the Fermi level are averaged over about 0.1 eV.", "The formation energy is relative to ω-Zr (lower in r²SCAN than its usual form), fcc Cu and diamond Ge."], "values": {"formation_energy_eV_per_atom": -0.644, "energy_above_hull_meV_per_atom": 0, "cohesive_energy_eV_per_atom": 5.13, "band_gap_eV": 0.0, "states_at_fermi_level_per_eV_per_atom": 0.27, "unenhanced_sommerfeld_coefficient_mJ_per_K2_per_mol_of_atoms": 0.63, "density_g_per_cm3": 7.71, "volume_Å3_per_atom": 16.33, "magnetic_order": "none", "dimensions_of_bonding": 3, "is_polar": false, "nearest_neighbours_Å": {"Cu–Ge": 2.55, "Zr–Ge": 2.75}, "neighbours": {"Zr": "5 Ge (4 at 2.75 and 1 at 2.79 Å), 4 Cu at 2.97 Å and 4 Zr at 3.49 Å", "Cu": "4 Ge at 2.55 Å, 4 Cu at 2.69 Å and 4 Zr at 2.97 Å [cuboctahedron]", "Ge": "4 Cu at 2.55 Å and 5 Zr (4 at 2.75 and 1 at 2.79 Å)"}, "shortest_distances_of_other_pairs_Å": {"Ge–Ge": 3.41}, "lowest_mixture_of_other_formulas": [{"formula": "Zr2CuGe2", "space_group": "C2/m", "share_of_atoms": 0.833, "formation_energy_eV_per_atom": -0.72, "structure_is_from": "Alexandria"}, {"formula": "Cu", "share_of_atoms": 0.167}], "energy_above_that_mixture_meV_per_atom": -44}, "structure": {"cell": {"a": 3.804, "c": 13.546}, "sites": [["Zr", "4e", 0, 0, 0.168], ["Cu", "4c", 0, 0.5, 0], ["Ge", "4e", 0, 0, 0.3741]], "relaxed_in": "r²SCAN", "before_relaxation": {"source": "a guess, made by putting other elements into another crystal's structure, and relaxing or resizing it with learned potentials", "space_group": "I4/mmm", "cell": {"a": 3.798, "c": 13.549}, "sites": [["Zr", "4e", 0, 0, 0.1684], ["Cu", "4c", 0, 0.5, 0], ["Ge", "4e", 0, 0, 0.3744]]}}, "notes_on_the_results": {"notes": ["Another structure of this formula, one from the Materials Project in space group Pnma, lies 6 meV per atom above the crystal.", "The relaxed crystal is itself among the listed phases, one built by analogy with a form of HfCuGe.", "No lower state came from starting with parallel spins."]}, "run_times": {"relaxation_and_ground_state": ["The learned potential PET-MAD, first guess at the structure, which DFT may not use (6 atoms): 11 s on 4 vCPUs (Intel Xeon).", "r²SCAN single point, 5 runs (6 atoms): from 8 s (400 k-points, light settings) to 13 s (972 k-points) on 4 vCPUs (AMD EPYC), summing to 51 s.", "r²SCAN relaxation (6 atoms, 400 k-points, 5 steps): 15 s on 4 vCPUs (AMD EPYC).", "r²SCAN single point with band energies (6 atoms, 400 k-points, bands at 210 k-points): 12 s on 4 vCPUs (AMD EPYC).", "Together these used 5.9 vCPU-minutes."]}}